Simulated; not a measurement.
{"formula": "BaAuScTe3", "space_group": "P2_1/m", "property": "effective masses", "method": {"name": "r²SCAN+rVV10 without spin–orbit coupling or phonons, as the bare bands' conductivity masses, averaged over each edge's carriers at 300 K", "program": "The DFT code and BoltzTraP2 26.3.1"}, "notes": ["A carrier's mass is the harmonic mean over directions.", "The distance to the next band is the least at one k-point, among the states within 0.1 eV of the edge.", "Spin–orbit coupling on its heavy atoms can change the masses markedly.", "Coordinates of k are in the reciprocal axes of the conventional cell.", "The remaining notes are on the crystal's structure and ground state.", "The ground state's two gaps alone don't show whether spin–orbit coupling has inverted the bands.", "Without spin–orbit coupling, a narrow gap in r²SCAN+rVV10 of a compound of Sb, Te, Hg or Tl can be too wide as well as too narrow.", "With spin–orbit coupling a gap in r²SCAN+rVV10 is usually too narrow, unless the bands are inverted, so it needn't be nearer the real one than the gap without."], "caution": "Some of these results are doubtful; see the notes after them.", "structure": {"cell": {"a": 8.697, "b": 4.363, "c": 10.063, "beta": 105.86}, "sites": [["Ba", "2e", 0.2103, 0.25, 0.267], ["Au", "2e", 0.0779, 0.25, 0.5899], ["Sc", "2e", 0.6809, 0.25, 0.1584], ["Te", "2e", 0.1013, 0.25, 0.8709], ["Te", "2e", 0.5528, 0.25, 0.8548], ["Te", "2e", 0.7305, 0.25, 0.4548]], "relaxed_in": "r²SCAN+rVV10", "starting_structure": "a calculated one from the Alexandria database"}, "values": {"electron_mass_mₑ": 0.47, "electron_masses_by_direction_mₑ": {"at 8° from the normal to the bc plane": 0.33, "along b": 0.36, "at 8° from c": 1.6}, "electron_density_of_states_mass_mₑ": 0.55, "effective_density_of_conduction_states_at_300_K_per_cm3": 1e+19, "conduction_bottom_at": "zone-boundary point k = (0, 0, 0.5)", "distance_to_the_next_conduction_band_eV": 0.23, "hole_mass_mₑ": 0.37, "hole_masses_by_direction_mₑ": {"along b": 0.16, "at 15° from [101]": 0.72, "at 7° from [10−1]": 1.6}, "hole_density_of_states_mass_mₑ": 0.51, "effective_density_of_valence_states_at_300_K_per_cm3": 9.2e+18, "valence_top_at": "Γ", "distance_to_the_next_valence_band_eV": 0.27}, "ground_state": {"method": "r²SCAN+rVV10", "program": "dft", "energy_above_hull_meV_per_atom": 18, "magnetic_order": "none"}, "notes_on_the_results": {"notes": ["The gap of these bands, 0.31 eV, is well under HSE06's with spin–orbit coupling, 0.54, so a light band's mass is probably too light."], "on_the_method": {"known_error": "These bands' gap is far from HSE06's, which our tests don't cover, and a light band's mass can then be off by a factor of two or more."}}, "run_times": {"this_property": ["r²SCAN+rVV10 single point with band energies, 6 runs (12 atoms, 60 k-points): from 12 s (bands at 48 k-points) to 26 s (bands at 320 k-points) on 16 vCPUs (AMD EPYC), summing to 2.1 min.", "BoltzTraP2, band interpolation and Boltzmann transport (12 atoms, 4 bands, 648 irreducible k-points): 19 s on 4 vCPUs (AMD EPYC).", "Together these used 35 vCPU-minutes."]}}